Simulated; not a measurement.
{"formula": "BaInSb", "space_group": "Pnma", "property": "Mössbauer parameters", "of": {"nucleus": "121Sb"}, "method": {"name": "r²SCAN+rVV10", "program": "dft", "known_error": "In our tests its isomer shifts missed 16 measured ones by 0.5 mm/s on average, and its quadrupole couplings missed 83 measured ones of various elements, three of them Sb's, by 10% in the median."}, "notes": ["The parameters are for atoms at rest. Velocities are for the γ ray of 37.13 keV. The coupling is eQVzz, for the ground level's tabulated quadrupole moment Q of −543 mb (Stone, IAEA, INDC(NDS)-0833, 2021).", "The isomer shift is against InSb, from the density at the nucleus by a straight line that is fitted to the measured shifts of 16 sites. In our tests that line put InSb itself at +0.47 mm/s, and not at zero. How well it ranks similar crystals hasn't been tested.", "Spin–orbit coupling is left out, which can move the gradients at and beside In and Sb. In our tests it moved some heavy elements' by next to nothing, and Bi's in Bi₂Se₃ by over half."], "structure": {"cell": {"a": 8.325, "b": 5.221, "c": 9.977}, "sites": [["Ba", "4c", 0.1358, 0.25, 0.1675], ["In", "4c", 0.4923, 0.25, 0.9318], ["Sb", "4c", 0.1539, 0.25, 0.8255]], "relaxed_in": "r²SCAN+rVV10", "starting_structure": "a calculated one from the Alexandria database"}, "values": {"sites": {"Sb": {"isomer_shift_mm_per_s": 0.57, "quadrupole_coupling_mm_per_s": -12.34, "Vzz_1e21_V_per_m2": 28.1, "asymmetry": 0.42, "Vzz_axis": "at 16° to its shortest bond (to In)"}}}, "ground_state": {"method": "r²SCAN+rVV10", "program": "dft", "energy_above_hull_meV_per_atom": 0, "magnetic_order": "none"}, "notes_on_the_results": {"notes": ["By Löwdin's projections, Sb's valence shell holds 1.50 s and 3.76 p electrons, of which the p orbital along the axis of Vzz holds 1.04 electrons, and the two across it 1.36 each on average. These counts move charge from anions to cations, so they compare only between sites with like neighbours, and to about 0.03 electron. In our tests such counts followed large changes of a gradient, but not always those of about 10%. In a few test crystals an s electron was worth about −19 mm/s of shift, and a p electron +1."]}, "run_times": {"this_property": ["r²SCAN+rVV10 single point with electric field gradients, 2 runs (12 atoms): 19 s (224 k-points) and 26 s (450 k-points) on 16 vCPUs (AMD EPYC).", "r²SCAN+rVV10 single point (12 atoms, 224 k-points): 24 s on 16 vCPUs (AMD EPYC).", "Together these used 18 vCPU-minutes."]}}